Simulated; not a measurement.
{"what": "the O 1s XPS line, atom by atom", "series": ["the O 1s line in this stack, by the atom's bonds and depth, with typical atoms of the commonest and the most unlike bondings"], "stack": "SiO₂ on Si₃N₄", "model": "The clean cell has 264 atoms and is 11.3 × 11.3 Å in the plane. It repeats 14 Å of amorphous Si₃N₄ and 12 Å of amorphous SiO₂, with no vacuum. The two glasses are one small, fully bonded network, of about 2.8 g/cm³ in the nitride and 2.3 in the oxide. 7% of the nitride's atoms are H, which its band edges and permittivity leave out. The cell is one of 48 networks that were annealed by switching bonds under a model of springs, with 11 H atoms on chosen sorts of site. The learned potential PET-MAD relaxed the lowest, and r²SCAN chose among eight for a low energy, a clean gap and a usual density. The cell was aged until 47 anneals and pushes with PET-MAD proposed nothing that r²SCAN put 0.01 eV lower. r²SCAN then relaxed its atoms and its period. A real interface has many local structures, and this is only one.", "method": "XPS binding energies by ΔSCF in VASP 6.6.1, with plane waves to 420 eV and PAW potentials, in the screened hybrid HSE06, the meta-GGA r²SCAN and the GGA PBEsol, each self-consistent. A binding energy is the total energy with one core electron taken from one atom, less the ground state's, with the atoms held. The valence electrons relax about the hole. The hole is spherical and has no spin, and the other core electrons are frozen, so there are no multiplets, spin–orbit splittings, satellites or widths. The structures were relaxed beforehand in our DFT code's HSE06. The runs have the one k-point (¼, ¼, ¼). The electron leaves the cell, and the hole's periodic images are removed by this study's own solution of Komsa and Pasquarello's model, with the layers' calculated optical permittivities. That leaves a lone hole at its nearest interface, with the thick layer on each side going on for ever, and with any layer of under 8.5 Å between them as it is. No layer has free carriers. The PAW files are H, N, O and Si_GW. VASP's warning from BRMIX comes once, as a charged cell's run starts from neutral atoms' densities, and is harmless there. Where mixing didn't settle, a run went on by direct minimisation, and any error from FEXCP is that first try's.", "known_errors": "Against measurements, this study's HSE06 values (r²SCAN's at metals) were off on average by 0.32 eV (28.4%) in 55 shifts of atoms at interfaces or defects (with the right sign in 50 of the 51 of 0.3 eV or more), 0.33 eV (12.1%) in 16 shifts between layers (with the right sign in 16 of the 16 of 0.3 eV or more) and 0.42 eV (42% of a typical shift of 1 eV) in 38 lines counted from another element's or from a metal's Fermi level. Our marks are 25% with nine right signs in ten for each of the first two groups, and 0.5 eV for the third. By those, the first misses. Without GeO₂'s values, whose miss led us to change Ge's PAW file, the first group was 0.29 eV (26.6%) off, and the first misses. 49 more measured values have no calculated one. A measured peak's assignment to a bonding is itself often inferred, and some were measured on another shell, as Ga's and Ge's 3d. Of the shifts in the first two groups, O's 12 were 0.50 eV (32.1%) off. As a test of the frozen core, HSE06's shifts between gas molecules were set against all-electron ΔSCF in PySCF: O 1s was, on average over 15 shifts, 0.02 eV (1%) off. In r²SCAN, a cell of twice the area moved six shifts in three clean stacks by up to 0.04 eV (4% of a shift of 1 eV), and a 4 × 4 mesh of k-points by up to 0.01. A shift between two layers includes this model's interface dipole. Its error can only be judged from the band offsets, which have the functional's own error too. In our DFT code's HSE06 its barrier for holes from amorphous Si₃N₄ into amorphous SiO₂, as a mean over its interfaces, is 0.28 eV (11%) under one laboratory's measurement.", "conventions": "A shift is positive where the binding energy is higher, and counts from a layer's mean line in the clean stack: O 1s from that of the amorphous SiO₂. A mean line is that of the layer's regular inner atoms, with their mean initial state and the mean screening of up to three of them. A shift's initial-state part is that of the core's Kohn–Sham level in the ground state, and its final-state part is the rest, which comes from how the hole is screened. Each binding energy is calculated as a difference from the same line in a gas, and put on an absolute scale by the measured O 1s at 539.9 eV in H₂O (as given in Huang, J. Chem. Theory Comput., 20, 7990, 2024). A shift uses no measured value. The valence edge of amorphous Si₃N₄ is its bulk's, at the layer's middle in the clean stack, in each functional's own bands, and a crystal's includes spin–orbit coupling. Its distance from this cell's last filled level is our DFT code's, with r²SCAN's for PBEsol. A measurement from the Fermi level is higher by that level's height over the edge. An IAO charge is an atom's charge in our DFT code's intrinsic atomic orbitals, in HSE06, without the hole. Atoms keep their numbers in the clean stack. A depth counts from the plane that divides two layers, which an interface's own atoms can lie on either side of. Both interfaces are Si₃N₄ under SiO₂.", "mean_lines": [{"line": "O 1s", "layer": "amorphous SiO₂", "inner_atoms": 36, "of_which_a_hole_counts_in_the_mean": 3, "shift_eV": "the zero", "O 1s binding energy from the valence edge of amorphous Si₃N₄, eV": {"HSE06": 530.97, "r²SCAN": 531.64, "PBEsol": 531.89}, "standard_deviation_of_their_initial_state_shifts_in_PBEsol_eV": 0.14, "slope_of_the_layer's_initial_state_shifts_along_z_in_PBEsol_eV_per_nm": 0.02, "part of the line that is screening by the other layers, in the continuum model, eV": -0.1}], "atoms_with_a_hole": [{"atom": "O201", "place": "5.6 Å into the amorphous SiO₂ from interface 2", "bonds_angstrom": {"Si145": 1.61, "Si162": 1.63}, "bond_angles_degrees": [144], "iao_charge": -0.93, "O 1s shift, eV": {"HSE06": -0.02, "r²SCAN": -0.02, "PBEsol": -0.03}, "parts_of_PBEsol's_shift_eV": {"initial_state": 0.03, "final_state": -0.06}}, {"atom": "O239", "place": "5.5 Å into the amorphous SiO₂ from interface 2", "bonds_angstrom": {"Si162": 1.623, "Si154": 1.625}, "bond_angles_degrees": [124], "iao_charge": -0.92, "O 1s shift, eV": {"HSE06": 0.04, "r²SCAN": 0.02, "PBEsol": 0.04}, "parts_of_PBEsol's_shift_eV": {"initial_state": 0.01, "final_state": 0.03}}, {"atom": "O236", "place": "5.2 Å into the amorphous SiO₂ from interface 2", "bonds_angstrom": {"Si167": 1.608, "Si104": 1.615}, "bond_angles_degrees": [143], "iao_charge": -0.93, "O 1s shift, eV": {"HSE06": -0.1, "r²SCAN": -0.1, "PBEsol": -0.09}, "parts_of_PBEsol's_shift_eV": {"initial_state": -0.12, "final_state": 0.03}}, {"atom": "O260", "place": "1.0 Å into the amorphous Si₃N₄ from interface 2", "bonds_angstrom": {"Si92": 1.627, "Si101": 1.656}, "bond_angles_degrees": [121], "iao_charge": -0.9, "O 1s shift, eV": {"HSE06": -0.6, "r²SCAN": -0.58, "PBEsol": -0.61}, "parts_of_PBEsol's_shift_eV": {"initial_state": 0.06, "final_state": -0.67}}], "agreement_of_the_functionals_on_those_shifts": {"margin": 0.1, "all methods": {"on_each_atom's_sign": {"agree": 1, "disagree": 0, "too_close_to_tell": 3}, "on_each_pair's_order": {"agree": 4, "disagree": 0, "too_close_to_tell": 2}}, "r²SCAN against HSE06": {"on_each_atom's_sign": {"agree": 1, "disagree": 0, "too_close_to_tell": 3}, "on_each_pair's_order": {"agree": 4, "disagree": 0, "too_close_to_tell": 2}, "mean_difference": 0.0, "mean_absolute_difference_as_percent_of_the_mean_size": 5.3, "mean_absolute_difference_in_changes_between_atoms_as_percent_of_their_mean_size": 6.0}, "PBEsol against HSE06": {"on_each_atom's_sign": {"agree": 1, "disagree": 0, "too_close_to_tell": 3}, "on_each_pair's_order": {"agree": 4, "disagree": 0, "too_close_to_tell": 2}, "mean_difference": -0.0025, "mean_absolute_difference_as_percent_of_the_mean_size": 3.9, "mean_absolute_difference_in_changes_between_atoms_as_percent_of_their_mean_size": 3.5}}, "PBEsol's initial-state shifts of all the O atoms, with no hole": [{"layer": "amorphous SiO₂", "bonded_to": "two Si", "atoms": 75, "mean_eV": 0.02, "range_eV": [-0.39, 0.33]}], "median minutes for one hole on 32 CPUs, with each functional starting from the last one's orbitals": {"PBEsol": 3.5, "r²SCAN": 3.7, "HSE06": 16.0}, "run_times": ["single points of the ground state in VASP, in PBEsol, then r²SCAN, then HSE06 (264 atoms): 3,114 s on 32 vCPUs (Intel Xeon).", "single points with a core hole in VASP, in PBEsol, then r²SCAN, then HSE06, 4 runs (264 atoms): 1,311 to 1,439 s each on 32 vCPUs (AMD EPYC)."]}